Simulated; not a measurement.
{"formula": "C10H14CoN4O8", "space_group": "P-1", "property": "Bader charges", "method": {"name": "r²SCAN+rVV10, with Bader's analysis of the density", "program": "our DFT code", "known_error": "In our tests on over 100 crystals, our DFT code's and VASP's mean charges of an element differed by 0.01 e in the median, and by about 0.3 e at most, in perchlorates, where our DFT code's match a calculation with all the electrons."}, "notes": ["Sites are numbered by element in the order of the structure's list, and are given only where an element's atoms differ by 0.05 e or more.", "A Bader charge is not an oxidation state: in a salt it's usually smaller, and in an alloy it also counts how the atoms share the space.", "Our own script averages the atoms' charges, and gives any maximum of the density on a bond between two like atoms of a non-metal or metalloid to those atoms.", "The remaining notes are on the crystal's structure and ground state.", "Without a U, the gap in r²SCAN+rVV10 of a compound with moments on an open d shell can be several times too narrow.", "r²SCAN+rVV10 can choose the wrong magnetic order, or give one to a crystal that really has none."], "caution": "The crystal's structure or ground state is in some doubt; see the notes after the results.", "values": {"mean_charges_e": {"Co": 1.42, "C": 0.81, "O": -1.26, "N": -1.33, "H": 0.42}, "charges_of_unlike_sites_e": {"C1": 1.78, "C2": 0.54, "C3": 0.01, "C4": 0.56, "C5": 1.16, "H1": 0.62, "H2": 0.64, "H3": 0.15, "H4": 0.62, "H5": 0.11, "H6": 0.63, "H7": 0.17}, "mean_basin_volumes_Å3": {"Co": 9.3, "C": 8.2, "O": 17.0, "N": 13.6, "H": 3.5}}, "structure": {"cell": {"a": 5.379, "b": 6.984, "c": 9.379, "alpha": 82.47, "beta": 89.75, "gamma": 71.52}, "sites": [["Co", "1a", 0, 0, 0], ["C", "2i", 0.1277, 0.179, 0.7296], ["C", "2i", 0.1488, 0.6904, 0.2476], ["C", "2i", 0.2858, 0.517, 0.3391], ["C", "2i", 0.4619, 0.5862, 0.6982], ["C", "2i", 0.4977, 0.3496, 0.8959], ["O", "2i", 0.1051, 0.2084, 0.1123], ["O", "2i", 0.2322, 0.2183, 0.6146], ["O", "2i", 0.2348, 0.0397, 0.831], ["O", "2i", 0.2463, 0.0115, 0.3797], ["N", "2i", 0.2561, 0.7551, 0.1291], ["N", "2i", 0.3533, 0.5186, 0.8145], ["H", "2i", 0.0562, 0.6816, 0.8683], ["H", "2i", 0.1745, 0.1393, 0.2099], ["H", "2i", 0.2001, 0.4633, 0.4344], ["H", "2i", 0.2226, 0.089, 0.4607], ["H", "2i", 0.3425, 0.7262, 0.6341], ["H", "2i", 0.4343, 0.9335, 0.3814], ["H", "2i", 0.409, 0.2923, 0.9892]], "relaxed_in": "r²SCAN+rVV10", "starting_structure": "a measured one from the Crystallography Open Database"}, "ground_state": {"method": "r²SCAN+rVV10", "program": "our DFT code", "energy_above_hull_meV_per_atom": 157, "magnetic_order": "ferromagnetic", "kind_of_order_is_decided_in_this_method": false}, "notes_on_the_results": {"notes": ["The remaining notes are on the crystal's structure and ground state.", "Its volume ends 6% smaller than in the measured structure from which it began. The calculation leaves out thermal and zero-point expansion.", "The magnetic order is undecided, since the lowest states are too close to rank with confidence."]}, "run_times": {"this_property": ["Our DFT code, r²SCAN+rVV10 single point with Bader charges (37 atoms, 120 k-points, spin-polarised): 2.1 min on 16 vCPUs (Intel Xeon)."]}}